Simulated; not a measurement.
{"formula": "Ba2Pd4In3Ga", "space_group": "P-4m2", "property": "plasma frequency and Fermi velocity", "method": {"name": "r²SCAN", "program": "The DFT code and BoltzTraP2 26.3.1", "known_error": "In our tests on 28 metals, its plasma frequencies missed the measured ones by 13% in the median and were mostly too high, most of all in the magnets Fe and FeSn, at 1.7 and 2.6 times the measured."}, "notes": ["BoltzTraP2 interpolated the bands from 228 irreducible k-points. The sums over the Fermi surface are at 300 K, without spin–orbit coupling. The plasma frequency is Drude's, unscreened. All electrons are taken to have one mean free path λ, which isn't calculated. Correlations that make electrons heavier are left out."], "structure": {"cell": {"a": 4.81, "c": 10.374}, "sites": [["Ba", "2g", 0, 0.5, 0.2427], ["Pd", "1a", 0, 0, 0], ["Pd", "1b", 0.5, 0.5, 0], ["Pd", "2g", 0, 0.5, 0.6136], ["In", "1c", 0.5, 0.5, 0.5], ["In", "2g", 0, 0.5, 0.8784], ["Ga", "1d", 0, 0, 0.5]], "relaxed_in": "r²SCAN", "starting_structure": "a calculated one from the Alexandria database"}, "values": {"plasma_frequency_eV": 4.02, "rms_fermi_velocity_1e5_m_per_s": 5.22, "resistivity_times_mean_free_path_1e-16_ohm_m2": 17.2, "lowest_plasma_frequency_eV": 2.73, "highest_plasma_frequency_eV": 4.53, "resistivity_times_mean_free_path_along_best_axis_1e-16_ohm_m2": 13.3, "resistivity_times_mean_free_path_along_worst_axis_1e-16_ohm_m2": 42.3}, "ground_state": {"method": "r²SCAN", "program": "dft", "energy_above_hull_meV_per_atom": 59, "magnetic_order": "none"}, "notes_on_the_results": {"notes": ["The plasma frequency is 4.53 eV in the ab plane and 2.73 along c, with a root mean square of 4.02. On their own k-mesh, these sums have 0.55 states per eV and atom at the Fermi level.", "The resistivity times λ is 13.3 × 10⁻¹⁶ Ω m² in the ab plane and 42.3 along c, with a harmonic mean of 17.2."]}, "run_times": {"this_property": ["r²SCAN single point with band energies (10 atoms, 192 k-points, bands at 40 k-points): 33 s on 4 vCPUs (AMD EPYC).", "r²SCAN single point with band energies, 4 runs (10 atoms, 192 k-points): from 18 s (bands at 105 k-points) to 41 s (bands at 320 k-points) on 16 vCPUs (AMD EPYC), summing to 1.9 min.", "BoltzTraP2, band interpolation and Boltzmann transport, 3 runs (10 atoms, 10 bands): from 3 s (40 irreducible k-points) to 5 s (228 irreducible k-points) on 4 vCPUs (AMD EPYC), summing to 12 s.", "Together these used 34 vCPU-minutes."]}}